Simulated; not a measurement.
{"formula": "Ta7Mo", "space_group": "Cmmm", "property": "Bader charges", "method": {"name": "r²SCAN, with Bader's analysis of the density", "program": "our DFT code", "known_error": "In our tests on over 100 crystals, our DFT code's and VASP's mean charges of an element differed by 0.01 e in the median, and by about 0.3 e at most, in perchlorates, where our DFT code's match a calculation with all the electrons."}, "notes": ["Sites are numbered by element in the order of the structure's list, and are given only where an element's atoms differ by 0.05 e or more.", "A Bader charge is not an oxidation state: in a salt it's usually smaller, and in an alloy it also counts how the atoms share the space.", "Our own script averages the atoms' charges, and gives any maximum of the density on a bond between two like atoms of a non-metal or metalloid to those atoms.", "Electrons between the atoms, as in an electride, count as an atom's unless the density has a maximum there.", "The values leave out spin–orbit coupling."], "values": {"mean_charges_e": {"Ta": 0.09, "Mo": -0.6}, "charges_of_unlike_sites_e": {"Ta1": 0.04, "Ta2": 0.0, "Ta3": 0.14}, "mean_basin_volumes_Å3": {"Ta": 17.6, "Mo": 18.2}}, "structure": {"cell": {"a": 6.584, "b": 13.146, "c": 3.273}, "sites": [["Ta", "2a", 0, 0, 0], ["Ta", "4i", 0, 0.2455, 0], ["Ta", "8q", 0.2419, 0.378, 0.5], ["Mo", "2b", 0.5, 0, 0]], "relaxed_in": "r²SCAN", "starting_structure": "a calculated one from the Alexandria database"}, "ground_state": {"method": "r²SCAN", "program": "our DFT code", "energy_above_hull_meV_per_atom": 17, "magnetic_order": "none"}, "run_times": {"this_property": ["Our DFT code, r²SCAN single point with Bader charges (8 atoms, 648 k-points): 55 s on 4 vCPUs (AMD EPYC)."]}}